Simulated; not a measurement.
{"formula": "BaCeN2", "space_group": "P6_3/mmc", "property": "refractive index and optical absorption", "method": {"name": "r²SCAN by independent particles, moved to HSE06's gap, without excitons, local fields, phonons or spin–orbit coupling", "program": "dft", "known_error": "In our tests on 54 crystals with direct gaps over 1.2 eV, it missed the refractive index measured below the gap by 3% on average, while Abbe numbers were about a quarter too high, and absorption near the edge was often only half the measured."}, "notes": ["r²SCAN misplaces the f levels of Ce, so the transitions from or to them are unreliable.", "The onsets share the error of HSE06's gap. In our three tests on gaps that end in an empty f level, HSE06 without spin–orbit coupling lay 0 to 1.1 eV above the measured optical gap."], "caution": "Some of these results are doubtful; see the notes after them.", "values": {"refractive_index_at_long_wavelengths": 2.94, "electronic_permittivity": 8.62, "refractive_index_at_589_nm": 3.74, "refractive_index_at_589_nm_by_polarisation": {"across c": 3.69, "along c": 3.85}, "birefringence_at_long_wavelengths": 0.039, "birefringence_at_589_nm": 0.164, "abbe_number": null, "onset_of_direct_absorption_at_1_per_μm_eV": 1.78, "onset_above_band_gap_eV": 0.27, "onset_of_direct_absorption_at_10_per_μm_eV": 2.2, "direct_absorption_at_589_nm_per_μm": 5.7, "efficiency_of_an_ideal_solar_cell_0.5_μm_thick_by_direct_absorption_percent": 22.4}, "structure": {"cell": {"a": 3.669, "c": 12.651}, "sites": [["Ba", "2c", "1/3", "2/3", 0.25], ["Ce", "2a", 0, 0, 0], ["N", "4f", "1/3", "2/3", 0.5967]], "relaxed_in": "r²SCAN", "starting_structure": "a calculated one from the Materials Project"}, "ground_state": {"method": "r²SCAN", "program": "dft", "energy_above_hull_meV_per_atom": 0, "magnetic_order": "none"}, "notes_on_the_results": {"notes": ["Every transition is moved up by 0.53 eV, which makes the least direct gap 1.71 eV, as in HSE06. The band gap in HSE06 is 1.51 eV, and without phonons nothing is absorbed between the two.", "The transition across r²SCAN's least direct gap, at M, is weak: its Kane energy 2|p|²/m is 0.18 eV, as a mean over polarisations (0.14 across c and 0.26 along c). That is summed over the 2 transitions within about 0.03 eV of the lowest. The first transition at that point whose mean Kane energy is 1 eV or more lies 2.51 eV higher.", "The polarisations' onsets lie close together: their spread, from where one reaches 1 per μm to where all do, is 0.05 eV.", "Up to 9 eV, the mean ε₂, smoothed, has peaks of 9.4 at 2.8 eV, 9.2 at 3.8 eV and 8.9 at 8.5 eV.", "Light of 589 nm lies above the direct gap, so the index there is the real part of a complex one, which we haven't tested and which can change fast with the wavelength. The mean index rises by 0.0559 from 656 to 486 nm, for an Abbe number of 49.2, which doesn't count, since the crystal absorbs at or near those wavelengths.", "Sunlight (AM1.5G) offers 28.5 mA/cm² above the band gap of 1.51 eV, of which a film 500 nm thick on a mirror, with no reflection at its front, absorbs 20.1 by direct transitions. With only the radiative loss of a perfect absorber with that gap, a film's efficiency would be 22.4%.", "The remaining notes are on the crystal's structure and ground state.", "Learned potentials relaxed some other structures of this formula and put them higher, and DFT didn't calculate them, so one may still be lower.", "At its size, the gap in r²SCAN is typically 20 to 40% too narrow, by our tests, and can be under half the real one."]}, "run_times": {"this_property": ["HSE06 single point with band energies (8 atoms, 192 k-points, bands at 5 k-points): 53 s on 16 vCPUs (AMD EPYC).", "r²SCAN single point with independent-particle optics, 2 runs (8 atoms, 300 k-points): 16 s (1 k-point for the optics, 46 empty bands) and 3.3 min (64 empty bands) on 4 vCPUs (AMD EPYC).", "Together these used 28 vCPU-minutes."]}}